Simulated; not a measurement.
{"formula": "Sn2TeSe3", "space_group": "Pm", "property": "Raman spectrum", "method": {"name": "harmonic modes at Γ, from force constants by displacements in r²SCAN+rVV10, and Born charges and Raman tensors by perturbation theory in r²SCAN, with Placzek's formula for a powder's areas at 532 nm and 300 K, off resonance", "program": "The DFT code, with our own scripts for the modes, their symmetries and their areas", "known_error": "In our tests on 40 insulators, half of 110 measured Raman lines were met within 1.4%, and nine in ten within 7%."}, "notes": ["Strongest means of largest area. Widths aren't calculated, and a narrow line may stand taller.", "Only a few kinds of bond are examined in naming a mode's motion, so it may also stretch others.", "Stability away from Γ wasn't calculated.", "The values leave out spin–orbit coupling."], "caution": "Some of these results are doubtful; see the notes after them.", "values": {"lines_allowed_by_symmetry": 15, "strongest_line_cm-1": null, "strongest_line_percent_of_area": null, "strongest_line_efficiency_1e-9_per_cm_per_sr": null, "total_efficiency_1e-9_per_cm_per_sr": null, "lines": [{"frequency_cm-1": 58, "symmetry": "A′", "area_percent_of_strongest": null, "kinetic_energy_and_motion": "Sn 59%, Se 25%, Te 16%"}, {"frequency_cm-1": 66, "symmetry": "A″", "area_percent_of_strongest": null, "kinetic_energy_and_motion": "Sn 50%, Te 29%, Se 21%"}, {"frequency_cm-1": 90, "symmetry": "A″", "area_percent_of_strongest": null, "kinetic_energy_and_motion": "Se 66%, Te 25%"}, {"frequency_cm-1": 108, "symmetry": "A′", "area_percent_of_strongest": null, "kinetic_energy_and_motion": "Se 55%, Te 38%"}, {"frequency_cm-1": 114, "symmetry": "A″", "area_percent_of_strongest": null, "kinetic_energy_and_motion": "Se 88%"}, {"frequency_cm-1": 118, "symmetry": "A′", "area_percent_of_strongest": null, "kinetic_energy_and_motion": "Se 39%, Te 31%, Sn 30%"}, {"frequency_cm-1": 135, "symmetry": "A″", "area_percent_of_strongest": null, "kinetic_energy_and_motion": "Sn 59%, Se 33%; stretches Sn–Se"}, {"frequency_cm-1": 136, "symmetry": "A′", "area_percent_of_strongest": null, "kinetic_energy_and_motion": "Sn 49%, Se 34%, Te 17%"}, {"frequency_cm-1": 142, "symmetry": "A′", "area_percent_of_strongest": null, "kinetic_energy_and_motion": "Se 67%, Sn 18%"}, {"frequency_cm-1": 149, "symmetry": "A″", "area_percent_of_strongest": null, "kinetic_energy_and_motion": "Se 52%, Sn 41%; stretches Sn–Se"}, {"frequency_cm-1": 161, "symmetry": "A′", "area_percent_of_strongest": null, "kinetic_energy_and_motion": "Se 74%, Te 18%"}, {"frequency_cm-1": 166, "symmetry": "A′", "area_percent_of_strongest": null, "kinetic_energy_and_motion": "Se 69%, Sn 20%; stretches Sn–Se"}, {"frequency_cm-1": 177, "symmetry": "A′", "area_percent_of_strongest": null, "kinetic_energy_and_motion": "Se 88%"}, {"frequency_cm-1": 210, "symmetry": "A′", "area_percent_of_strongest": null, "kinetic_energy_and_motion": "Sn 65%, Se 32%; stretches Sn–Se"}, {"frequency_cm-1": 235, "symmetry": "A′", "area_percent_of_strongest": null, "kinetic_energy_and_motion": "Sn 58%, Se 38%; stretches Sn–Se"}], "optical_modes_by_where_symmetry_allows_them": {"Raman and infrared": "10A′ + 5A″"}, "mean_electronic_permittivity": null}, "structure": {"cell": {"a": 6.366, "b": 3.909, "c": 6.744, "beta": 90.17}, "sites": [["Sn", "1a", 0, 0, 0], ["Sn", "1b", 0.0086, 0.5, 0.5063], ["Te", "1a", 0.7233, 0, 0.3393], ["Se", "1a", 0.2522, 0, 0.6741], ["Se", "1b", 0.2475, 0.5, 0.1677], ["Se", "1b", 0.7596, 0.5, 0.832]], "relaxed_in": "r²SCAN+rVV10", "starting_structure": "a calculated one from the Open Quantum Materials Database"}, "ground_state": {"method": "r²SCAN+rVV10", "program": "dft", "energy_above_hull_meV_per_atom": 31, "magnetic_order": "none"}, "notes_on_the_results": {"notes": ["In r²SCAN+rVV10 the crystal has almost no gap, so any laser would be in resonance.", "In r²SCAN+rVV10 the least direct gap is only 0.29 eV, under our limit of 0.3 eV, below which the response to a field may not be converged.", "In r²SCAN+rVV10 the least direct gap is only 0.29 eV, under our limit of 0.7 eV, below which a response of third order depends strongly on the gap, and may not be converged. So the lines' areas, the permittivity and any longitudinal frequency are unsettled, and nothing that rests on them counts as a value.", "By the unsettled areas, the line of largest area, at 177 cm⁻¹ and of symmetry A′, has an efficiency of 94977 × 10⁻⁹ per cm and steradian, and 37% of the area of all the transverse lines. Together, they have 256534 × 10⁻⁹ per cm and steradian.", "In the vibration at 177 cm⁻¹, with the largest move of an atom taken as 0.1 Å, the first-order changes of length include −0.01 to +0.08 Å for Sn–Se (2.71 to 2.75 Å long, and changing most at 2.73) and +0.01 to +0.04 Å for Sn–Te (2.89 Å long).", "For the three strongest lines by the unsettled areas, the sites with at least 15% of the kinetic energy are: Se3 (36%), Se2 (32%) and Se1 (20%) in the A′ line at 177 cm⁻¹; Se1 (39%), Se2 (22%) and Te (18%) in the A′ line at 161 cm⁻¹; Te (31%), Se3 (22%) and Sn2 (18%) in the A′ line at 118 cm⁻¹. An element's sites are numbered in the structure's order.", "With a least direct gap of only 0.29 eV in r²SCAN+rVV10, the Raman strengths are rough, and in our test a gap of 1.2 eV gave ZnO the wrong strongest line. They grow fast as a gap narrows, so any error in the gap shows in them, and a laser of 2.33 eV that is near the real gap, or above it, gives other strengths, by resonance.", "Polar modes are given at their transverse frequencies, with only the Raman area that is scattered within about 15 cm⁻¹ of those. Their longitudinal and oblique waves scatter at other frequencies, up to 243 cm⁻¹, and are left out of the lines, the total and the shares.", "The remaining notes are on the crystal's structure and ground state.", "In r²SCAN+rVV10, a gap as narrow as this crystal's is often half the real one, or less."]}, "run_times": {"this_property": ["r²SCAN+rVV10 finite-difference Γ-point phonons with their ground state, 2 runs (6 atoms): 59 s (216 k-points) and 8.0 min (924 k-points) on 16 vCPUs.", "r²SCAN DFPT permittivity and Born charges with their ground state (6 atoms, 216 k-points, further k-points of its own for the field's response): 64 s on 16 vCPUs (AMD EPYC).", "r²SCAN DFPT Raman tensors and χ⁽²⁾ with their ground state (6 atoms, 96 k-points, 1,008-point k-mesh for the density and further k-points of its own for the field's response): 15 min on 16 vCPUs (Intel Xeon).", "Together these used 6.7 vCPU-hours."]}}